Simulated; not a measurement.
{"formula": "Ba2AgCuTe2F2", "space_group": "P-4m2", "property": "infrared spectrum", "method": {"name": "r²SCAN, from the harmonic vibrations at Γ and the Born charges", "program": "dft", "known_error": "In our tests of r²SCAN on 200 measured infrared and Raman lines of 41 crystals, half of the frequencies were within 1.6% and nine in ten within 7%, soft ones worst, but no intensity was compared with a measurement."}, "notes": ["By symmetry, the optical modes are 2A1, seen in Raman spectra alone; and 5B2 + 7E, seen in both Raman and infrared spectra.", "Only a few kinds of bond are examined in naming a mode's motion, so it may also stretch others.", "The lines are at their harmonic, transverse frequencies. Stability away from Γ wasn't calculated. Intensities are areas, averaged over directions and for a mole of the formula as it's written. A relative one has the largest as 100, and is null where symmetry forbids the line. Brackets give the direction of the field that is absorbed. Only the main shares of the kinetic energy are given.", "The values leave out spin–orbit coupling.", "The remaining notes are on the crystal's structure and ground state.", "r²SCAN puts Cu's and Ag's filled d levels too high, so such a compound's gap is typically 0.6 to 1.1 eV too narrow, and can close.", "With spin–orbit coupling a gap in r²SCAN is usually too narrow, so it needn't be nearer the real one than the gap without."], "caution": "Some of these results are doubtful; see the notes after them.", "structure": {"cell": {"a": 4.499, "c": 9.533}, "sites": [["Ag", "1a", 0, 0, 0], ["Ba", "2g", 0, 0.5, 0.3493], ["Cu", "1b", 0.5, 0.5, 0], ["Te", "2g", 0, 0.5, 0.826], ["F", "1c", 0.5, 0.5, 0.5], ["F", "1d", 0, 0, 0.5]], "relaxed_in": "r²SCAN", "starting_structure": "a calculated one from the Open Quantum Materials Database"}, "values": {"infrared_active_lines": 12, "strongest_line_cm-1": 245, "its_intensity_km_per_mol": 664, "total_intensity_km_per_mol": 1803, "highest_polar_longitudinal_frequency_cm-1": 319, "lines": [{"frequency_cm-1": 8, "symmetry": "E (⊥ c)", "relative_intensity": 0, "raman_active": true, "kinetic_energy": "Ag 34%, Cu 31%, Te 31%"}, {"frequency_cm-1": 47, "symmetry": "E (⊥ c)", "relative_intensity": 5, "raman_active": true, "kinetic_energy": "Cu 55%, Ba 19%"}, {"frequency_cm-1": 66, "symmetry": "B2 (∥ c)", "relative_intensity": 12, "raman_active": true, "kinetic_energy": "Ba 38%, Ag 26%, Te 25%"}, {"frequency_cm-1": 69, "symmetry": "B2 (∥ c)", "relative_intensity": 0, "raman_active": true, "kinetic_energy": "Cu 76%, Ba 18%"}, {"frequency_cm-1": 79, "symmetry": "E (⊥ c)", "relative_intensity": 20, "raman_active": true, "kinetic_energy": "Ba 48%, Te 38%"}, {"frequency_cm-1": 93, "symmetry": "E (⊥ c)", "relative_intensity": 13, "raman_active": true, "kinetic_energy": "Ba 74%, Te 21%"}, {"frequency_cm-1": 108, "symmetry": "A1", "relative_intensity": null, "raman_active": true, "kinetic_energy": "Ba 58%, Te 42%"}, {"frequency_cm-1": 115, "symmetry": "B2 (∥ c)", "relative_intensity": 14, "raman_active": true, "kinetic_energy": "Ag 57%, Te 36%", "motion": "stretches Ag–Te"}, {"frequency_cm-1": 134, "symmetry": "A1", "relative_intensity": null, "raman_active": true, "kinetic_energy": "Te 58%, Ba 42%"}, {"frequency_cm-1": 136, "symmetry": "E (⊥ c)", "relative_intensity": 10, "raman_active": true, "kinetic_energy": "Te 67%, Ag 28%", "motion": "stretches Ag–Te"}, {"frequency_cm-1": 194, "symmetry": "E (⊥ c)", "relative_intensity": 96, "raman_active": true, "kinetic_energy": "F 89%", "motion": "stretches Ba–F"}, {"frequency_cm-1": 198, "symmetry": "B2 (∥ c)", "relative_intensity": 0, "raman_active": true, "kinetic_energy": "F 100%", "motion": "stretches Ba–F"}, {"frequency_cm-1": 230, "symmetry": "E (⊥ c)", "relative_intensity": 0, "raman_active": true, "kinetic_energy": "F 98%", "motion": "stretches Ba–F"}, {"frequency_cm-1": 245, "symmetry": "B2 (∥ c)", "relative_intensity": 100, "raman_active": true, "kinetic_energy": "F 90%", "motion": "stretches Ba–F"}]}, "ground_state": {"method": "r²SCAN", "program": "dft", "energy_above_hull_meV_per_atom": 22, "magnetic_order": "none"}, "notes_on_the_results": {"notes": ["The second strongest line, at 194 cm⁻¹, is 96% as strong as the strongest, so a small error could make them change places.", "The Born charges, as means over directions and each element's atoms, are 0.87 for Ag, 3.03 for Ba, 0.99 for Cu, −2.11 for Te and −1.85 for F. A line's dipole needn't follow from the mean Born charges, since their principal values run from 0.39 to 1.10 for Ag, from 0.50 to 1.23 for Cu, from −2.57 to −1.44 for Te and from −2.49 to −1.54 for F.", "The lowest vibration at Γ, at 8 cm⁻¹, is too near zero to tell whether the crystal would distort.", "In this method a strain lowers the structure's energy, so it is mechanically unstable, and these values are for it undistorted."]}, "run_times": {"this_property": ["r²SCAN DFPT Γ-point phonons, permittivity and Born charges with their ground state (8 atoms, 72 k-points, further k-points of its own for the field's response): 52 s on 16 vCPUs (Intel Xeon).", "r²SCAN DFPT Γ-point phonons with their ground state (8 atoms, 294 k-points): 90 s on 16 vCPUs (Intel Xeon).", "Together these used 38 vCPU-minutes."]}}